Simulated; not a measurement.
{"formula": "BaGeTeO6", "space_group": "P312", "property": "point defect", "of": {"defect": "La on Ba's site"}, "method": {"name": "r²SCAN supercell at one k-point, searched from several starting structures in PBEsol, relaxed in VASP, given its energies by single points in our DFT code, corrected for its size, and set against HSE06's band edges", "program": "VASP 6.6.1 for the supercells' structures, with our DFT code for their energies, our DFT code for the band edges and the permittivity, and pydefect 0.10.1 for the correction", "known_error": "Twenty donors' levels were 0.15 eV from measured ones on average, but the seven deeper than 0.1 eV were 0.4 off and the worst 1.4; formation energies were 0.5 eV off for Schottky and Frenkel pairs, nearly all in halides, and a like calculation of neutral oxygen vacancies was 0.8 eV off. All those tests but the oxygen vacancies' had VASP's energies for the supercells, and not our DFT code's. The cells weren't relaxed again in our DFT code, which would usually change the energies only slightly."}, "notes": ["Charges from +1 to −1 were calculated, in a supercell of 72 atoms whose images lie 10.2 Å apart. There, at one mean-value k-point, away from Γ, VASP relaxed ten defect structures with PBEsol, and then, with r²SCAN, the best at each charge that the defect held. A relaxation stops, often at its first step in the second functional, once it is predicted to gain under 4 meV more in the first or 8 meV in the second, and that gain is counted. One that runs out of steps may have up to 50 meV left. The size correction (after Kumagai and Oba) uses a static permittivity of 7.8 to 10.6 by axis.", "Where La has a partly filled d or f shell, its levels are less sure, since r²SCAN misplaces such a shell.", "The remaining notes are on the crystal's structure and ground state.", "The gap in r²SCAN is typically 20 to 30% too narrow, by our tests."], "caution": "Some of these results are doubtful; see the notes after them.", "structure": {"cell": {"a": 5.11, "c": 5.848}, "sites": [["Ba", "1a", 0, 0, 0], ["Ge", "1d", "1/3", "2/3", 0.5], ["Te", "1f", "2/3", "1/3", 0.5], ["O", "6l", 0.0039, 0.3885, 0.6856]], "relaxed_in": "r²SCAN", "starting_structure": "a calculated one, made by putting other elements into a structure from the Materials Project or the Crystallography Open Database and relaxing it with the learned potential PET-OMat"}, "values": {"host_band_gap_eV": 5.03, "stable_charges": null, "transition_levels": [{"charges": "+1/0", "above_valence_band_eV": null, "below_conduction_band_eV": null}, {"charges": "0/-1", "above_valence_band_eV": null, "below_conduction_band_eV": null}], "formation_energy_with_fermi_level_at_valence_band_top_eV": {"+1": -2.6, "0": null, "-1": 6.21}, "formation_energy_with_fermi_level_in_mid_gap_eV": -0.08, "growth_for_these_energies": {"favours_the_defect": "most", "chemical_potentials_from_elements_at_0_K_eV": {"La": -8.46, "Ba": -6.62}, "in_equilibrium_with": ["O₂ gas at 1000 K and 1 bar", "solid GeO₂ from the Materials Project", "solid La₂TeO₆ from the Materials Project", "solid La₂Te₄O₁₁ from the Materials Project"]}, "unpaired_electrons": {"+1": 0, "0": 1, "-1": 0}}, "ground_state": {"method": "r²SCAN", "program": "our DFT code", "energy_above_hull_meV_per_atom": 0, "magnetic_order": "none"}, "notes_on_the_results": {"notes": ["Aligned by the mean electrostatic potential, HSE06's valence-band top lies 0.80 eV below r²SCAN's, and its conduction-band bottom 0.33 eV above r²SCAN's, whose gap is 3.89 eV with the supercell's settings. These values leave out spin–orbit coupling, which hardly changes the ground state's gap. Unless it is said below, a deep level stays put while those edges move, so its depth changes by that edge's shift.", "The formation energies and levels are from single points in our DFT code with r²SCAN, at the same k-point, on the structures that VASP relaxed: the perfect cell's and the defect's at charges of +1, 0 and −1, and also as the trapped electron distorts it. The elements' energies are our DFT code's too, as the chemical potentials are. The structures, the spins, the orbitals that decide which states count and the relaxation that follows a capture are VASP's. So are r²SCAN's own gap and band edges above.", "The charges' crossing (+1/−1) lies 4.40 eV above the valence-band top.", "At a charge of +1, it has 6 O at 2.57 Å, where Ba had 6 O at 2.70 Å. At a charge of −1, it has 6 O at 2.13 to 2.74 Å, where Ba had 6 O at 2.70 Å, and one O atom has moved 0.8 Å towards the defect's site. At a charge of 0 the defect has the localised electron. 27% of its orbital is on one Te, with 58% in all on five O nearby. The Te's 6 bonds to O, of 1.92 to 1.97 Å, lengthen by between 0.04 and 0.24 Å.", "The following capture's numbers are only for information, and aren't settled, since the energy of one of its two charges isn't. At a charge of 0 the defect can capture a hole from the valence-band top, which frees 4.02 eV. The atoms then move, by 2.6 amu^½ Å in mass-weighted distance, and give 1.50 eV to phonons, so the emission peaks at 2.53 eV. Of that relaxation, 0.31 eV is the correction for the cell's size, mostly for the ions' polarisation beyond it. The motion and its forces are only those within the cell. By the forces that set off that motion, the phonons' mean energy is 64 meV, and so the Huang–Rhys factor is 23. That makes the band 0.73 eV wide at half its height in the cold, and 0.79 eV at 300 K. The two states' parabolas cross 1.1 eV up, which is the classical barrier to capture without light. Any error in HSE06's gap passes into these energies.", "At a charge of 0 the electron is loosely trapped. In our tests such ones came out up to 1.1 eV deeper than in HSE06, so that charge's energy and levels aren't settled.", "These numbers aren't settled, and are only for information. The charges that came out stable are +1, 0 and −1. With the Fermi level at the valence-band top, the formation energy came out at 1.43 eV at a charge of 0. A localised carrier's energy is from an orbital of the distorted cell without it, and moves with its band edge from r²SCAN to HSE06. Counted from the valence-band top, the runs put the level (+1/0) at 4.02 eV and the level (0/−1) at 4.78 eV.", "O₂ is taken as no richer than at 1000 K and 1 bar, and all else is at 0 K. With the Fermi level less than 2.60 eV above the valence-band top its energy is below zero, so it would form until it had pushed the Fermi level back.", "Only the nearest neighbours are listed, so longer bonds may be left out. HSE06 often makes so wide a gap too narrow, by a few tenths of an eV or, in the widest, by over 2 eV, so levels may lie further from one edge or both than is given, and one just inside the true gap may be missed. The edges' error also passes into the formation energies of charged states, and of those with a shallow or localised carrier.", "Another form of this crystal is 3 meV per atom lower, so this one may be unstable to a distortion that this supercell can't hold."]}, "run_times": {"this_property": ["Our DFT code, r²SCAN single point (9 atoms, 81 k-points): 8 s on 4 vCPUs (Intel Xeon).", "Our DFT code, HSE06 single point with band energies (9 atoms, 4×4×4 k-mesh, bands at 1 k-point): 23 s on 16 vCPUs (AMD EPYC).", "Our DFT code, r²SCAN single point with band energies (9 atoms, 180 k-points, bands at 4 k-points): 15 s on 4 vCPUs (AMD EPYC).", "Our DFT code, r²SCAN DFPT Γ-point phonons, permittivity and Born charges with their ground state (9 atoms, 81 k-points, further k-points of its own for the field's response): 20 s on 16 vCPUs (AMD EPYC).", "pydefect, finite-size charge corrections, 14 runs: 2 to 3 s each on 4 vCPUs (AMD EPYC), summing to 35 s.", "Our DFT code, r²SCAN single point, 5 runs (72 atoms, 1 k-point): from 24 s to 38 s (both of those: charged cell) on 4 vCPUs (Intel Xeon), summing to 2.8 min.", "Our DFT code, r²SCAN single point with band energies (9 atoms, 180 k-points, bands at 18 k-points): 19 s on 4 vCPUs (Intel Xeon).", "Its runs, timed or not, include those on the perfect crystal, and any on an element, but not those behind its hull of competing phases."]}}